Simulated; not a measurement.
{"formula": "Ca3Pd2Ag", "space_group": "Cmmm", "property": "orbital make-up of the electronic states", "method": {"name": "r²SCAN, with Löwdin's projections of the states", "program": "our DFT code", "known_error": "In our tests on 61 crystals, our DFT code and VASP agreed within 0.05 eV on a centre and 1 point on a share nine times in ten, but another choice of orbitals often changes a share by 10 to 60% of itself, and typically moves a centre by 0.1 eV, or by 0.3 for an early metal's d and 0.7 for a metal's p."}, "notes": ["Our DFT code projects the states on free atoms' orbitals, made orthogonal by Löwdin's method, and our own script averages over energy, so counts and shares are approximate.", "A shell's centre is the mean energy of the middle 80% of its filled states, over all its element's atoms, and its marks are the means around their 10% and 90% points. Its count includes its share of the bonds, so a formally empty shell has one too.", "Energies are from the Fermi level, and states are counted down to −12 eV. A shell may have gaps between its marks, so its centre is a mean and needn't be a level. Weight in a distant band can pull a mark far out, and the centre too.", "Densities of states are of both spins, and are converged to about 5%, except beside narrow peaks and in dips. Those at the Fermi level are averaged over about 0.1 eV, so beside a steep edge they take in its tail.", "The empty d shell of Ca is projected on for the shares, and not for the counts.", "The d shell of Ca is wide enough to take in part of the neighbours' states, so its weight at the Fermi level can be too high."], "caution": "Some of these results are doubtful; see the notes after them.", "values": {"filled_shells": {"Pd 4d": {"electrons_per_atom": 9.7, "centre_eV": -2.76, "lower_mark_eV": -3.3, "upper_mark_eV": -2.2}, "Ag 4d": {"electrons_per_atom": 9.9, "centre_eV": -5.19, "lower_mark_eV": -5.4, "upper_mark_eV": -4.9}}, "states_at_the_fermi_level_per_eV_per_atom": 0.28, "mean_states_per_eV_per_atom_in_ranges_from_the_fermi_level": {"−1.5 to 0 eV": 0.35, "−0.3 to 0 eV": 0.26, "0 to 0.3 eV": 0.4, "0 to 1.5 eV": 0.55}, "shares_at_the_fermi_level_percent": {"Ca 3d": 41, "Pd 4d": 8, "Ag 4d": 1, "the rest": 49}, "states_at_the_fermi_level_per_eV_per_atom_of_its_element": {"Ca 3d": 0.23, "Pd 4d": 0.068, "Ag 4d": 0.02}}, "structure": {"cell": {"a": 5.052, "b": 15.083, "c": 3.565}, "sites": [["Ca", "2a", 0, 0, 0], ["Ca", "4i", 0, 0.3264, 0], ["Pd", "4j", 0, 0.1626, 0.5], ["Ag", "2c", 0.5, 0, 0.5]], "relaxed_in": "r²SCAN", "starting_structure": "a calculated one from the Alexandria database"}, "ground_state": {"method": "r²SCAN", "program": "our DFT code", "energy_above_hull_meV_per_atom": 23, "magnetic_order": "none"}, "notes_on_the_results": {"notes": ["Within 1.5 eV of the Fermi level the density of states, per eV and atom and averaged over about 0.1 eV, is highest (0.65) at +0.60 eV. Within 1.5 eV of the Fermi level it is lowest (0.25) at −0.15 eV.", "The rest of the states lies in shells that aren't named, such as most elements' outer s, or in no orbital, as between the atoms. At the Fermi level it is so large that the named shells are a poor description. Most metals' empty p shells aren't projected on, so their neighbours' counts and shares take in part of that weight."]}, "run_times": {"this_property": ["Our DFT code, r²SCAN single point with density of states, 2 runs (6 atoms, 640 k-points, 3,528-point k-mesh for the density of states): 24 to 25 s each on 16 vCPUs (AMD EPYC).", "Of these, the runs added for the analysis of the shells (methods run: r²SCAN) used 6.4 vCPU-minutes.", "Of these, the runs added for the analysis of the Fermi level (methods run: r²SCAN) used 6.7 vCPU-minutes.", "A calculation may also rest on runs that weren't added for it."]}}